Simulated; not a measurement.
{"formula": "Cs2Ag2TiS4", "space_group": "P4_2/mcm", "property": "an insulator's gap by GW with its levels iterated, and r²SCAN's screening held", "method": {"name": "evGW₀, starting from the crystal as relaxed in r²SCAN+rVV10", "program": "VASP 6.6.1; our DFT code", "as_run": ["evGW₀, by VASP on top of our DFT code's G₀W₀, on the structure that r²SCAN+rVV10 relaxed in our DFT code, without spin–orbit coupling or phonons. The levels in G are iterated, while the orbitals and the screening stay r²SCAN's."], "by_quantity": ["band gap, least direct gap: evGW₀"], "in_general": "The quasiparticle levels are put back into the Green's function until they reproduce themselves, while the orbitals and the screening stay r²SCAN's. That suits s and p semiconductors, and fails where r²SCAN's bands are poor. Spin–orbit coupling and phonons are left out. On nine simple solids it missed measured gaps, with phonons' effect removed, by 0.1 eV on average and 0.4 at worst. Those tests extrapolated the basis, where this calculation takes our DFT code's correction for it, and their errors needn't hold where compact d or f levels form a band edge. Our DFT code calculates the first step and VASP the further cycles. Our own scripts extrapolate the first step in k-points, apply our DFT code's correction for the incomplete basis, add the cycles' change, and interpolate onto denser bands."}, "notes": ["evGW₀, by VASP on top of our DFT code's G₀W₀, on the structure that r²SCAN+rVV10 relaxed in our DFT code, without spin–orbit coupling or phonons. The levels in G are iterated, while the orbitals and the screening stay r²SCAN's."], "caution": "Some of these results are doubtful; see the notes after them.", "values": {"band_gap_by_evGW₀_in_eV": 3.3, "least_direct_gap_by_evGW₀_in_eV": 3.77}, "structure": {"cell": {"a": 6.005, "c": 13.597}, "sites": [["Cs", "4i", 0.2714, 0.2714, 0], ["Ag", "4e", 0, 0.5, 0.25], ["Ti", "2b", 0, 0, 0.25], ["S", "8o", 0.2158, 0.2158, 0.3513]], "relaxed_in": "r²SCAN+rVV10", "starting_structure": "a measured one from the Crystallography Open Database"}, "notes_on_the_results": {"notes": ["Band gap by evGW₀: 3.30 eV, indirect, from M to Γ. The least direct gap is 3.77 eV, at M.", "Between the two edge states r²SCAN gives a gap of 1.77 eV, one step of GW from it gives 3.01 and evGW₀ gives 3.30.", "One step keeps only the share Z of the correction, 0.77 at the top and 0.76 at the bottom.", "Convergence: the first step is our DFT code's, extrapolated in its k-mesh, and with that program's own correction for its incomplete basis, which VASP's cycles lack. What the cycles add to it is VASP's, on 4 k-points with the screening cut off at 100 eV. The numerical error is about ±0.27 eV, its largest part from the first step. That error's share from the basis isn't measured for this crystal, but is taken as 40% of G₀W₀'s correction for it, and at least 0.25 eV, with more for the cycles.", "The compact d levels of Ag and Ti converge very slowly with the basis in GW, so where they form a band edge, the gap rests on our DFT code's correction for that basis, and may be off by a few tenths of an eV. But its accuracy isn't established for Ti, where the error may be larger."], "on_the_method": {"caveats": ["The compact d levels of Ag and Ti converge very slowly with the basis in GW, so where they form a band edge, the gap rests on our DFT code's correction for that basis, and may be off by a few tenths of an eV. But its accuracy isn't established for Ti, where the error may be larger.", "The numerical error is about ±0.27 eV, its largest part from the first step. That error's share from the basis isn't measured for this crystal, but is taken as 40% of G₀W₀'s correction for it, and at least 0.25 eV, with more for the cycles."], "uncertainty_of_the_calculation": {"band gap": "0.27 eV"}}}, "run_times": {"this_calculation": ["Our DFT code, G₀W₀@r²SCAN quasiparticle energies with their ground state (18 atoms, 9 k-points, 1,205 bands, 100 eV screening cutoff): 36 s on 4 vCPUs (AMD EPYC).", "Our DFT code, G₀W₀@r²SCAN quasiparticle energies with their ground state (18 atoms, 18 k-points, 1,205 bands, 100 eV screening cutoff): 2.2 min on 16 vCPUs (Intel Xeon).", "Our DFT code, G₀W₀@r²SCAN quasiparticle energies without the basis correction, with their ground state (18 atoms, 18 k-points, 1,205 bands, 100 eV screening cutoff): 1.7 min on 16 vCPUs (Intel Xeon).", "Our DFT code, G₀W₀@r²SCAN quasiparticle energies with the basis correction, with their ground state (18 atoms, 18 k-points, 693 bands, 100 eV screening cutoff): 70 s on 16 vCPUs (Intel Xeon).", "Our DFT code, r²SCAN+rVV10 single point with band energies (18 atoms, 18 k-points, bands at 4 k-points): 7 s on 4 vCPUs (AMD EPYC)."]}}